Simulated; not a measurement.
{"formula": "CoSi", "space_group": "Pm-3m", "property": "vacancy", "of": {"defect": "Co vacancy", "charge": 0}, "method": {"name": "r²SCAN supercell, relaxed in a fixed cell", "program": "dft", "known_error": "In 25 pure metals the vacancy's energy was 0.3 eV from the measured one on average and up to 1.1 eV off; no alloy or metallic compound was checked, and of magnetic compounds only two oxides, whose O vacancies were 0.3 and 0.9 eV too high."}, "notes": ["It is in a ferromagnetic supercell of 64 atoms that repeats every 9.6 Å.", "In the compound the chemical potential of Co is at most its element's, and wherever it is lower, the vacancy costs less by as much.", "The remaining notes are on the crystal's structure and ground state.", "A real form can lie above another if it is made at high pressure or temperature. DFT can also misrank two forms, as r²SCAN puts rutile above anatase, and hcp Co above bcc.", "r²SCAN puts the magnetic metals Cr, Fe and Co too low in energy beside many of their compounds, so one that has been made can seem unstable, most of all where that element is among its competing phases.", "r²SCAN can give a metal moments that are too large, or that the real one lacks, and can choose the wrong order."], "caution": "The crystal's structure or ground state is in some doubt; see the notes after the results.", "structure": {"cell": {"a": 2.763}, "sites": [["Co", "1a", 0, 0, 0], ["Si", "1b", 0.5, 0.5, 0.5]], "relaxed_in": "r²SCAN", "starting_structure": "a calculated one from the Materials Project"}, "values": {"formation_energy_with_its_atom_put_in_its_element_eV": 0.54, "the_same_with_no_atom_moved_eV": 0.88, "element_as": "ferromagnetic fcc Co (space group Fm-3m, lower in r²SCAN than its usual form)", "change_of_net_moment_muB": -1.5}, "ground_state": {"method": "r²SCAN", "program": "dft", "energy_above_hull_meV_per_atom": 154, "magnetic_order": "ferromagnetic"}, "notes_on_the_results": {"notes": ["Relaxing moves the nearest atoms: 8 Si by 0.09 Å inwards on average; 6 Co by under 0.01 Å on average.", "A learned potential (PET-OMat) gave DFT its first guess, and found no other low minimum by pushing the atoms around this vacancy.", "The remaining notes are on the crystal's structure and ground state.", "The crystal lies 154 meV per atom above another structure of this formula, a measured one (COD 1010036) in space group P2_13."]}, "run_times": {"this_property": ["The learned potential PET-OMat, relaxations of a supercell with a vacancy (63 atoms, 1 defect position): 35 s on 16 vCPUs (AMD EPYC).", "r²SCAN relaxation in a fixed cell, 2 runs (3×3×3 k-mesh, spin-polarised, 4 steps): 28 s (64 atoms) and 35 s (63 atoms) on 16 vCPUs (AMD EPYC).", "r²SCAN single point, 2 runs (2 atoms, spin-polarised): 3 s (864 k-points) and 6 s (6,912 k-points) on 4 vCPUs.", "r²SCAN single point, 2 runs (63 atoms, spin-polarised): 25 s (3×3×3 k-mesh) and 61 s (6×6×6 k-mesh) on 16 vCPUs (AMD EPYC).", "Together these used 50 vCPU-minutes.", "Its runs, timed or not, include those on the perfect crystal, but not any shared ones behind its element's energy."]}}